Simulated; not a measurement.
{"formula": "RbBe2AsH2", "space_group": "Cmcm", "property": "spin–orbit splittings at the band edges", "method": {"name": "r²SCAN with spin–orbit coupling", "program": "dft", "known_error": "In our tests on 11 semiconductors with no atom heavier than tellurium, r²SCAN's split-off energies were typically 5% under the measured ones (in Carrier and Wei, arXiv:cond-mat/0403409), while its gaps are usually too narrow, and its spin splittings have had only one test against measurement (Sakano et al., arXiv:1205.3005)."}, "notes": ["The bands, and so the gap, were made self-consistent with spin–orbit coupling, with no atom moved.", "The crystal has an inversion, which with time reversal keeps every level twofold, so no band's spins are split.", "Coordinates of k are in the reciprocal axes of the conventional cell.", "The remaining notes are on the crystal's structure and ground state.", "The gap in r²SCAN is typically 20 to 30% too narrow, by our tests."], "values": {"r²SCAN_gap_without_the_coupling_eV": 2.72, "r²SCAN_gap_with_the_coupling_eV": 2.7, "valence_top_at": "Γ", "conduction_bottom_at": "zone-boundary point k = (0, 1, 0)", "valence_spin_splitting_meV": 0, "valence_spin_splitting_coefficient_α_eV_Å": 0, "conduction_spin_splitting_meV": 0, "conduction_spin_splitting_coefficient_α_eV_Å": 0}, "structure": {"cell": {"a": 7.211, "b": 12.897, "c": 4.403}, "sites": [["Rb", "4c", 0, 0.1717, 0.25], ["Be", "8e", 0.3371, 0, 0], ["As", "4c", 0, 0.6233, 0.25], ["H", "8g", 0.2136, 0.9581, 0.25]], "relaxed_in": "r²SCAN", "starting_structure": "a calculated one from the Alexandria database"}, "ground_state": {"method": "r²SCAN", "program": "dft", "energy_above_hull_meV_per_atom": 0, "magnetic_order": "none"}, "notes_on_the_results": {"notes": ["Without the coupling, neither edge is a threefold level that lies clear of the other bands, so no split-off energy is given."]}, "run_times": {"this_property": ["r²SCAN+SOC single point with band energies (12 atoms, 48 k-points, with a search for the band edges over many further k-points): 5 s on 16 vCPUs (AMD EPYC)."]}}